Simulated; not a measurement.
{"material": "amorphous Lu₄₈Zr₄₅Ta₇ oxide", "nominal_atomic_percent": {"Lu": 17.17, "O": 64.22, "Ta": 2.5, "Zr": 16.1}, "how_its_cells_were_made": "The learned potential PET-MAD-S 1.6 cooled 6 melts of about 102 atoms (starting temperature 3700 to 4300 K) at 82 to 95 K/ps, with its pressure corrected to DFT's, to 45% of their starting temperature, and then to 300 K in a few ps. VASP, in r²SCAN+rVV10 without spin, then relaxed each glass's atoms and volume at 0 K. Springs kept the hot anions from pairing. So fast a quench leaves more disorder than a real glass has, and the composition may really crystallise or unmix.", "cell": "Number 4 of 6. One cell's values scatter about the glass's.", "atoms_in_the_cell": {"Lu": 18, "O": 64, "Ta": 2, "Zr": 16}, "structure": {"method": "A learned potential's quench, last relaxed in r²SCAN+rVV10 by our DFT code.", "cubic_cell_side_angstrom": 11.037, "positions_angstrom": {"Lu": [[2.54, 1.98, 3.88], [7.02, 5.36, 1.11], [7.12, 7.82, 3.17], [5.15, 5.01, 3.87], [5.26, 7.68, 6.11], [7.69, 1.38, 8.64], [4.84, 10.42, 3.92], [5.55, 9.22, 8.97], [10.59, 0.22, 5.83], [9.55, 8.67, 0.35], [5.07, 2.13, 6.21], [9.68, 0.21, 2.73], [6.7, 2.33, 3.33], [0.49, 0.35, 10.82], [2.72, 5.81, 7.1], [2.04, 5.91, 3.57], [9.45, 3.11, 10.67], [1.6, 9.29, 2.78]], "O": [[0.25, 1.3, 3.85], [8.83, 0.12, 7.31], [8.41, 3.34, 8.63], [5.54, 9.25, 2.12], [5.53, 6.65, 2.17], [5.14, 10.76, 10.53], [3.79, 6.02, 5.23], [2.62, 4.33, 10.79], [2.53, 0.78, 10.33], [3.12, 7.77, 2.98], [6.79, 3.67, 5.14], [8.35, 7.2, 1.44], [3.77, 10.31, 8.24], [3.53, 0.7, 5.43], [0.41, 7.41, 3.28], [3.82, 9.08, 5.42], [7.72, 5.45, 3.17], [2.87, 6.81, 0.5], [3.48, 4.84, 2.44], [2.95, 2.29, 1.78], [7.54, 9.81, 9.93], [5.1, 7.84, 10.62], [7.22, 5.55, 7.49], [10.86, 7.07, 0.71], [7.07, 8.83, 7.34], [9.68, 5.48, 6.64], [6.07, 0.3, 7.51], [6.24, 0.81, 4.87], [7.75, 5.12, 10.16], [10.93, 1.93, 9.5], [7.86, 1.46, 10.8], [1.95, 6.4, 9.09], [3.22, 2.02, 7.7], [1.04, 6.27, 5.66], [10.61, 4.81, 9.79], [1.51, 4.09, 7.3], [5.21, 4.97, 10.74], [6.38, 9.13, 4.76], [9.84, 4.53, 4.18], [10.79, 2.36, 6.49], [4.39, 4.96, 8.24], [1.1, 0.24, 7.32], [8.27, 9.98, 1.69], [2.97, 0.0, 2.95], [1.29, 3.76, 4.22], [10.64, 1.84, 1.13], [5.81, 2.54, 8.38], [8.95, 10.54, 4.64], [3.04, 9.53, 0.95], [9.08, 7.24, 4.33], [9.24, 4.33, 1.41], [9.19, 7.46, 9.31], [0.59, 4.93, 1.97], [4.63, 2.21, 10.9], [4.35, 3.02, 4.43], [10.16, 8.88, 6.8], [8.74, 2.1, 3.0], [5.8, 3.74, 1.99], [10.27, 10.0, 9.78], [5.64, 0.79, 2.07], [0.01, 10.01, 1.49], [0.94, 9.58, 4.96], [4.32, 7.54, 8.05], [6.45, 6.51, 4.91]], "Ta": [[4.21, 7.99, 1.4], [3.98, 3.75, 0.93]], "Zr": [[7.33, 10.45, 5.96], [9.82, 6.11, 2.44], [3.74, 0.48, 1.03], [6.91, 10.93, 0.58], [0.11, 4.24, 5.82], [9.07, 5.56, 8.64], [3.9, 6.36, 9.77], [10.8, 7.82, 5.24], [9.02, 9.24, 8.4], [2.75, 10.31, 6.55], [10.6, 3.14, 2.74], [8.01, 5.29, 5.24], [1.15, 2.18, 8.0], [1.05, 5.74, 10.89], [6.27, 4.42, 8.86], [4.26, 1.15, 9.14]]}}, "density": {"method": "The volume that VASP's r²SCAN+rVV10 gave after the learned potential's quench.", "known_error": "It was 4% from the measured density (root mean square) in 45 oxide glasses and dense films.", "g_per_cm3": 7.4}, "thermal_conductivity": {"method": "Calculated by the harmonic theory of Allen and Feldman, in r²SCAN+rVV10 without spin, by our plane-wave PAW DFT code. That relaxed the cell's atoms again at its volume, to 0.003 eV/Å, and found its force constants by perturbation theory, at 500 eV and Γ. They were interpolated to 4×4×4 wavevectors, with the long-ranged forces of the Born charges. A mode's diffusivity sums its couplings to the others by the heat flux, and we gave that sum's delta function a Gaussian's standard deviation of 1.1 meV, which is four spacings of the lower half of the modes. The modes have Bose–Einstein statistics, and the structure is frozen at every temperature. Anharmonicity, the long free paths of sound waves, any electrons' heat and a film's interfaces are left out.", "known_error": "It usually reads low, and it failed its check on films. For about 55 bulk oxide glasses at room temperature, it gave a median 0.8 of the measured value, and 0.65 to 1.1 for eight in ten. About a quarter of those were measured as diffusivities, which we multiplied by our own heat capacities. For 19 oxide and nitride films the median was 0.8 too, but that range was 0.5 to 1.6, and it predicted the changes between one laboratory's films no better than assuming none. In–Zn and In–Ga–Zn oxides read 0.45 to 0.75, and no oxide of Hf or Zr could be checked. Other temperatures are nearly unchecked, and the cold values can be much lower still, as Si₃N₄'s was at 100 K.", "cautions": ["Some of these results are doubtful; see the notes after them."], "at_300_k_w_per_m_k": 0.794, "along_x_y_and_z_at_300_k_w_per_m_k": [0.779, 0.792, 0.81], "by_temperature_w_per_m_k": {"100 K": 0.395, "150 K": 0.547, "200 K": 0.659, "250 K": 0.738, "300 K": 0.794, "400 K": 0.862, "500 K": 0.899, "600 K": 0.921}, "notes_on_the_results": {"cautions": ["In this cell, the Bragg reflections are near or over our limit for a glass, so there may be some crystalline order."]}}, "dielectric_response": {"method": "Perturbation theory in r²SCAN+rVV10 by our DFT code, on a shifted 2×2×2 mesh, with the ions' part from the harmonic modes at Γ. One soft mode can dominate that part in a cell.", "known_error": "These weren't themselves checked against measurements. In 356 oxide cells both constants were a median 2% above those of a method in VASP, whose static constant erred by about 25% against measured oxides. That one was 1.6 to 1.8 times too high for five of nine films with much La or Zr, and only 0.4 to 0.6 of the four highest measured constants, those of Nb₂O₅, SrTa₂O₆, LaLuO₃ and a bismuth borate.", "electronic_dielectric_constant": 4.23, "static_dielectric_constant": 20.0, "mean_born_charges_e": {"Lu": 3.74, "O": -2.48, "Ta": 6.27, "Zr": 4.93}}, "run_times": ["r²SCAN+rVV10 relaxation, perturbation theory with a field and Allen–Feldman sums in our DFT code (100 atoms): 717 s on 16 vCPUs (AMD EPYC)."]}